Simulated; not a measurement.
{"formula": "Sr2PdCu3Ge4", "space_group": "P-4m2", "property": "orbital make-up of the electronic states", "method": {"name": "r²SCAN, with Löwdin's projections of the states", "program": "our DFT code", "known_error": "In our tests on 61 crystals, our DFT code and VASP agreed within 0.05 eV on a centre and 1 point on a share nine times in ten, but another choice of orbitals often changes a share by 10 to 60% of itself, and typically moves a centre by 0.1 eV, or by 0.3 for an early metal's d and 0.7 for a metal's p."}, "notes": ["Our DFT code projects the states on free atoms' orbitals, made orthogonal by Löwdin's method, and our own script averages over energy, so counts and shares are approximate.", "A shell's centre is the mean energy of the middle 80% of its filled states, over all its element's atoms, and its marks are the means around their 10% and 90% points. Its count includes its share of the bonds, so a formally empty shell has one too.", "Energies are from the Fermi level, and states are counted down to −12 eV, or −17 for Ge 4s and Ge 4p. A shell may have gaps between its marks, so its centre is a mean and needn't be a level. Weight in a distant band can pull a mark far out, and the centre too.", "Densities of states are of both spins, and are converged to about 5%, except beside narrow peaks and in dips. Those at the Fermi level are averaged over about 0.1 eV, so beside a steep edge they take in its tail.", "The rest of the states lies in shells that aren't named, such as most elements' outer s, or in no orbital, as between the atoms. Most metals' empty p shells aren't projected on, so their neighbours' counts and shares take in part of that weight.", "The empty d shell of Sr is projected on for the shares, and not for the counts.", "The d shell of Sr is wide enough to take in part of the neighbours' states, so its weight at the Fermi level can be too high."], "structure": {"cell": {"a": 4.302, "c": 10.141}, "sites": [["Sr", "2g", 0, 0.5, 0.2507], ["Pd", "1a", 0, 0, 0], ["Cu", "1b", 0.5, 0.5, 0], ["Cu", "2g", 0, 0.5, 0.6268], ["Ge", "1c", 0.5, 0.5, 0.5], ["Ge", "1d", 0, 0, 0.5], ["Ge", "2g", 0, 0.5, 0.8731]], "relaxed_in": "r²SCAN", "starting_structure": "a calculated one from the Alexandria database"}, "values": {"filled_shells": {"Pd 4d": {"electrons_per_atom": 9.3, "centre_eV": -3.52, "lower_mark_eV": -4.8, "upper_mark_eV": -1.8}, "Cu 3d": {"electrons_per_atom": 9.7, "centre_eV": -3.34, "lower_mark_eV": -4.2, "upper_mark_eV": -2.4}, "Ge 4s": {"electrons_per_atom": 1.6, "centre_eV": -8.5, "lower_mark_eV": -10.4, "upper_mark_eV": -2.7}, "Ge 4p": {"electrons_per_atom": 3.3, "centre_eV": -2.84, "lower_mark_eV": -5.7, "upper_mark_eV": -0.5}}, "states_at_the_fermi_level_per_eV_per_atom": 0.44, "mean_states_per_eV_per_atom_in_ranges_from_the_fermi_level": {"−1.5 to 0 eV": 0.49, "−0.3 to 0 eV": 0.44, "0 to 0.3 eV": 0.41, "0 to 1.5 eV": 0.33}, "shares_at_the_fermi_level_percent": {"Ge 4p": 48, "Sr 4d": 19, "Cu 3d": 10, "Pd 4d": 8, "Ge 4s": 6, "the rest": 8}, "states_at_the_fermi_level_per_eV_per_atom_of_its_element": {"Sr 4d": 0.42, "Pd 4d": 0.37, "Cu 3d": 0.15, "Ge 4s": 0.067, "Ge 4p": 0.53}}, "ground_state": {"method": "r²SCAN", "program": "our DFT code", "energy_above_hull_meV_per_atom": 45, "magnetic_order": "none"}, "notes_on_the_results": {"notes": ["Within 1.5 eV of the Fermi level the density of states, per eV and atom and averaged over about 0.1 eV, is highest (0.61) at −1.40 eV. Within 1.5 eV of the Fermi level it is lowest (0.23) at +1.20 eV."]}, "run_times": {"this_property": ["Our DFT code, r²SCAN single point with density of states, 2 runs (10 atoms, 256 k-points, 1,575-point k-mesh for the density of states): 34 to 37 s each on 16 vCPUs (AMD EPYC).", "Of these, the runs added for the analysis of the shells (methods run: r²SCAN) used 9.1 vCPU-minutes.", "Of these, the runs added for the analysis of the Fermi level (methods run: r²SCAN) used 9.9 vCPU-minutes.", "A calculation may also rest on runs that weren't added for it."]}}